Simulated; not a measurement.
{"material": "amorphous SiO₂/largely crystalline HfO₂ with an oxide layer of 50% Sn and 50% Ti, at 10.9×10¹⁴ cations/cm²", "family": "thinner and thicker dipole layers between amorphous silica and largely crystalline hafnia", "design": {"dopant": "Ti", "codopant": "Sn", "share": 50, "cations": 12}, "added_cations_1e14_per_cm2": {"Sn": 5.44, "Ti": 5.44}, "method": "Learned potentials made this structure. NEP89 quenched the two films, and PET-MAD relaxed them, and then, with every mass set to 25 u, melted the middle of the stack at 5000 K, held it at 3200 K for 4.5 ps, cooled it to 1400 K in 9 ps and then to 100 K, and relaxed it. r²SCAN at 500 eV (PAW, Γ point, dipole correction) then relaxed it for up to 12 steps, towards 0.12 eV/Å. Atoms tagged 0 stayed where the potentials put them, and those tagged 2 moved as one body. The undoped stacks' and crystalline oxides' values were calculated beforehand in the DFT code, with the same PAW files. A threshold shift is the vacuum step of a blank, which is the same stack with a layer of HfO₂, less this stack's. The blank's layer has as many cations as this one. What HSE06 adds to the blank is taken from a blank with eight. No cell was tested for whether bonds still join the silica to the hafnia.", "check_against_measurements": "At this dose the method failed its check. With La, Al and Y, mean shifts from the blank were 0.37 V off, where predicting no shift gives 0.29, though the three came out in the measured order. From the stack with no layer, which wasn't the check's zero, they were 0.20 V off. The measured values were interpolated or scaled from other doses, and the other elements and quantities are unchecked at this one. No measured shift was compared for Sn. Measured with Ti alone, in other stacks: about +0.25 V for 1 nm of its oxide (Maeng et al., Applied Physics Letters 96, 082905, 2010).", "limits": "There is no silicon channel, gate metal or fixed charge, and the layer was put at the interface by hand. The potentials have no explicit long-range electrostatics. PET-MAD's energies favour large dipoles more than r²SCAN's do, so it probably exaggerates differences between layers. The slab's free faces can set its gap. The melt's height is fixed by an assumed volume for each oxide, which the added thickness mostly repeats.", "note": "This is one small glass. Its step scatters from glass to glass by 0.6 to 1.2 V, depending on the layer, so only the mean of many is a prediction. A state's shares are as the DFT code divides it among the atoms, and another division would give other shares.", "zero_of_the_shifts": "The blank only adds HfO₂ to HfO₂, which should shift nothing, yet its vacuum step lies 0.41 ± 0.05 V from that of the stack with no layer, for an unknown cause. So the zero of these shifts is unsure by about that much, and those from the blank were mostly more negative than the measured ones. This layer's mean shift is negative from the blank and positive from the stack with no layer, so the calculation doesn't show which way it moves a threshold.", "threshold_shift_of_all_cells_V": {"mean": -0.137, "standard_error": 0.065, "cells": 120, "mean_from_the_stack_with_no_layer": 0.294}, "r2SCAN": {"vacuum_step_hafnia_less_silica_eV": -1.594, "slab_gap_eV": 2.106, "highest_filled_state_shares": {"Si": 0.0, "O": 0.95, "Hf": 0.05, "Ti": 0.0, "Sn": 0.01}, "lowest_empty_state_shares": {"Si": 0.01, "O": 0.5, "Hf": 0.02, "Ti": 0.17, "Sn": 0.3}, "threshold_shift_V": 0.279, "largest_force_left_eV_per_angstrom": 0.164, "dopants": {"Sn": {"effective_coordination_number": 5.24, "oxygen_bond_angstrom": 2.066, "share_of_its_oxygens_on_Si": 0.2, "share_of_its_oxygens_on_Hf": 0.67}, "Ti": {"effective_coordination_number": 4.36, "oxygen_bond_angstrom": 1.873, "share_of_its_oxygens_on_Si": 0.27, "share_of_its_oxygens_on_Hf": 0.62}}, "Si_O_Si_bridges": 42, "oxygens_on_one_Si": 12, "O_O_bonds": 0}, "structure_from_the_learned_potentials": {"cell_angstrom": [10.5, 10.5, 30.0], "elements": "Si Si Si Si O Si O O O O O O O O Si O Si O O O O Si Si O Si O Si Si O Si O Si O O Si O O Si Si O Si O O O Si O Si O O O O O O O O Si O O O Si O O O O O O Si O O O Si O O O O Hf Hf Hf O O Hf O Hf O Hf O O Hf O O Hf Hf O O Hf Hf O O Hf Hf O O O O Hf O O Hf O Hf O O Hf O O O O O O O Hf O O O O Hf Hf O O O O O Hf Hf O O O O O O O O Hf Hf Ti O O O O Sn O O O O Ti O O Ti O O O Sn O O Sn O Ti O Sn Sn O Ti O O Sn O Ti O O O", "tags": "101101010100101010011001100100000010100100011100110111110010110101011110122222222111122111122121111111221112212121212212111211212211122212122222111111111111111111111111111111111111", "positions_angstrom": [[2.984, 4.002, 15.416], [0.029, 0.477, 6.032], [5.121, 1.24, 10.822], [1.331, 1.136, 9.7], [0.359, 4.674, 5.392], [9.394, 2.598, 10.817], [9.82, 3.483, 7.414], [9.044, 1.136, 11.475], [0.684, 6.24, 7.602], [0.655, 6.352, 17.124], [0.181, 1.954, 5.38], [3.672, 9.9, 7.684], [0.131, 7.486, 9.778], [10.15, 7.222, 5.403], [4.466, 3.968, 9.28], [7.643, 7.976, 5.481], [10.359, 6.085, 8.981], [6.54, 6.491, 7.279], [8.519, 3.264, 5.112], [4.556, 10.397, 10.085], [0.885, 8.724, 11.93], [5.299, 6.483, 8.291], [2.772, 0.63, 7.082], [2.088, 3.891, 11.972], [7.951, 0.026, 10.987], [7.267, 3.893, 7.334], [9.726, 9.904, 8.552], [1.917, 4.903, 10.765], [4.418, 3.445, 7.783], [9.18, 8.419, 5.908], [9.658, 9.838, 5.232], [4.358, 3.107, 6.212], [4.987, 6.878, 5.2], [2.139, 1.494, 8.31], [2.624, 7.008, 14.614], [1.559, 10.446, 6.24], [0.49, 9.86, 14.328], [0.732, 6.16, 5.972], [6.57, 6.749, 5.691], [5.074, 7.975, 8.963], [3.713, 6.039, 5.863], [9.44, 8.628, 7.527], [3.912, 6.239, 7.467], [4.891, 2.677, 10.113], [3.992, 9.198, 9.151], [2.093, 6.46, 11.243], [8.556, 4.02, 8.289], [9.779, 0.637, 7.476], [4.652, 1.579, 12.359], [1.117, 7.298, 14.128], [2.232, 6.563, 5.47], [0.274, 2.308, 10.019], [5.472, 5.269, 9.358], [7.547, 9.307, 11.978], [8.379, 3.143, 9.636], [0.344, 8.533, 13.451], [7.074, 5.351, 5.041], [8.817, 5.601, 8.612], [9.437, 3.732, 11.963], [9.993, 3.36, 5.803], [0.497, 4.942, 9.936], [2.31, 1.036, 10.958], [3.708, 4.437, 5.515], [0.572, 10.189, 9.418], [3.584, 1.677, 6.124], [3.658, 8.038, 13.894], [7.146, 3.866, 5.709], [3.018, 4.519, 9.653], [2.655, 8.574, 9.837], [8.462, 9.934, 9.554], [1.467, 7.862, 10.687], [5.812, 2.971, 5.479], [2.973, 0.195, 19.025], [0.728, 6.597, 24.906], [7.732, 6.596, 24.899], [4.232, 10.478, 23.429], [5.981, 2.642, 24.529], [7.731, 10.48, 23.43], [5.981, 4.113, 23.137], [9.483, 6.641, 22.944], [9.48, 2.642, 24.536], [5.877, 0.163, 19.229], [9.378, 5.297, 16.851], [2.956, 0.434, 13.95], [3.976, 9.668, 15.11], [5.982, 6.64, 22.944], [9.482, 4.113, 23.145], [6.173, 0.853, 17.15], [6.174, 8.065, 18.967], [4.222, 5.606, 21.382], [5.576, 4.656, 17.344], [7.732, 5.228, 23.426], [7.727, 3.79, 24.957], [2.173, 5.35, 19.198], [0.731, 5.23, 23.432], [5.664, 1.555, 20.831], [4.072, 2.644, 20.745], [7.808, 0.33, 21.231], [0.619, 4.063, 19.734], [2.514, 1.387, 20.748], [9.235, 3.166, 20.216], [8.525, 7.179, 16.739], [2.478, 1.393, 22.947], [2.48, 9.366, 23.145], [9.734, 1.362, 20.917], [0.914, 2.672, 21.164], [4.2, 0.16, 21.352], [0.729, 10.48, 23.432], [5.983, 1.39, 22.946], [5.877, 6.722, 20.788], [2.477, 6.644, 22.948], [4.544, 2.026, 17.625], [4.231, 5.228, 23.428], [7.837, 1.869, 16.88], [4.233, 6.595, 24.902], [4.974, 9.415, 17.002], [9.48, 9.364, 23.14], [4.232, 3.787, 24.955], [7.546, 5.384, 21.324], [5.982, 9.362, 23.14], [7.746, 9.498, 19.578], [0.781, 0.17, 21.307], [5.843, 5.341, 19.265], [0.73, 1.347, 24.907], [7.751, 7.962, 20.994], [7.73, 4.361, 19.626], [2.481, 2.642, 24.532], [9.392, 8.42, 19.145], [7.73, 9.038, 24.957], [0.728, 9.04, 24.958], [0.922, 7.898, 20.925], [0.753, 5.381, 21.328], [2.518, 6.734, 20.753], [2.48, 7.892, 24.533], [4.232, 9.037, 24.956], [0.731, 3.79, 24.959], [2.625, 0.101, 16.359], [7.731, 1.347, 24.906], [2.884, 7.693, 18.731], [4.23, 1.345, 24.901], [2.481, 4.114, 23.143], [9.48, 1.393, 22.95], [5.981, 7.89, 24.529], [9.48, 7.891, 24.53], [2.806, 1.566, 17.579], [3.789, 3.221, 14.179], [6.915, 3.052, 13.318], [6.691, 2.687, 19.559], [6.583, 8.482, 14.778], [4.306, 9.188, 19.076], [9.218, 4.709, 15.01], [9.298, 8.077, 13.613], [7.623, 4.605, 17.568], [5.828, 3.378, 15.744], [7.557, 8.002, 13.303], [1.83, 2.417, 18.903], [10.166, 3.582, 17.764], [1.262, 0.878, 14.986], [2.58, 5.368, 14.618], [7.4, 6.208, 12.949], [9.276, 0.659, 19.037], [10.106, 8.592, 17.197], [0.964, 2.06, 13.706], [3.515, 4.741, 16.832], [8.27, 4.476, 13.333], [2.891, 7.538, 16.144], [5.538, 2.428, 14.273], [2.164, 2.739, 16.05], [9.64, 7.089, 20.78], [2.648, 2.083, 12.621], [4.267, 8.045, 20.76], [2.409, 6.357, 17.566], [6.689, 0.985, 10.782], [0.043, 1.038, 16.439], [6.656, 8.025, 16.786], [5.638, 6.376, 16.541], [9.476, 1.83, 17.574], [9.498, 5.611, 19.335], [5.519, 0.7, 15.164], [7.59, 9.725, 17.416]]}, "structure_after_r2SCAN": {"cell_angstrom": [10.5, 10.5, 30.0], "elements": "Si Si Si Si O Si O O O O O O O O Si O Si O O O O Si Si O Si O Si Si O Si O Si O O Si O O Si Si O Si O O O Si O Si O O O O O O O O Si O O O Si O O O O O O Si O O O Si O O O O Hf Hf Hf O O Hf O Hf O Hf O O Hf O O Hf Hf O O Hf Hf O O Hf Hf O O O O Hf O O Hf O Hf O O Hf O O O O O O O Hf O O O O Hf Hf O O O O O Hf Hf O O O O O O O O Hf Hf Ti O O O O Sn O O O O Ti O O Ti O O O Sn O O Sn O Ti O Sn Sn O Ti O O Sn O Ti O O O", "tags": "101101010100101010011001100100000010100100011100110111110010110101011110122222222111122111122121111111221112212121212212111211212211122212122222111111111111111111111111111111111111", "positions_angstrom": [[3.096, 3.864, 15.293], [0.029, 0.477, 6.032], [5.106, 1.229, 10.736], [1.326, 1.101, 9.669], [0.359, 4.674, 5.392], [9.4, 2.578, 10.782], [9.82, 3.483, 7.414], [9.002, 1.137, 11.471], [0.684, 6.24, 7.602], [0.789, 6.855, 16.833], [0.181, 1.954, 5.38], [3.672, 9.9, 7.684], [0.137, 7.464, 9.82], [10.15, 7.222, 5.403], [4.434, 3.989, 9.267], [7.643, 7.976, 5.481], [10.362, 6.078, 8.977], [6.54, 6.491, 7.279], [8.519, 3.264, 5.112], [4.564, 10.363, 10.064], [0.924, 8.737, 11.983], [5.299, 6.483, 8.291], [2.772, 0.63, 7.082], [2.082, 3.803, 11.948], [7.906, 0.08, 10.898], [7.267, 3.893, 7.334], [9.726, 9.904, 8.552], [1.893, 4.868, 10.768], [4.418, 3.445, 7.783], [9.18, 8.419, 5.908], [9.658, 9.838, 5.232], [4.358, 3.107, 6.212], [4.987, 6.878, 5.2], [2.139, 1.494, 8.31], [2.72, 6.85, 14.293], [1.559, 10.446, 6.24], [0.437, 9.405, 14.713], [0.732, 6.16, 5.972], [6.57, 6.749, 5.691], [5.08, 7.968, 8.968], [3.713, 6.039, 5.863], [9.44, 8.628, 7.527], [3.912, 6.239, 7.467], [4.772, 2.692, 10.149], [3.984, 9.17, 9.134], [2.059, 6.419, 11.297], [8.556, 4.02, 8.289], [9.779, 0.637, 7.476], [4.675, 1.459, 12.314], [1.149, 7.07, 13.96], [2.232, 6.563, 5.47], [0.279, 2.267, 10.01], [5.463, 5.266, 9.365], [7.429, 9.368, 11.869], [8.377, 3.136, 9.633], [0.326, 8.339, 13.433], [7.074, 5.351, 5.041], [8.817, 5.601, 8.612], [9.527, 3.708, 11.926], [9.993, 3.36, 5.803], [0.484, 4.922, 9.934], [2.319, 0.958, 10.914], [3.708, 4.437, 5.515], [0.571, 10.156, 9.419], [3.584, 1.677, 6.124], [3.708, 7.838, 13.472], [7.146, 3.866, 5.709], [2.995, 4.558, 9.644], [2.661, 8.539, 9.854], [8.449, 9.94, 9.522], [1.479, 7.837, 10.713], [5.812, 2.971, 5.479], [3.175, 0.09, 18.788], [0.998, 6.476, 24.562], [8.002, 6.475, 24.554], [4.501, 10.357, 23.084], [6.25, 2.521, 24.184], [8.001, 10.359, 23.086], [6.251, 3.992, 22.792], [9.753, 6.52, 22.599], [9.75, 2.521, 24.191], [6.229, 0.138, 18.859], [9.659, 5.416, 16.556], [2.937, 0.124, 13.775], [4.209, 9.374, 14.82], [6.252, 6.519, 22.599], [9.751, 3.992, 22.8], [6.412, 0.913, 16.754], [6.476, 8.03, 18.649], [4.5, 5.498, 21.004], [5.828, 4.606, 17.006], [8.001, 5.106, 23.081], [7.997, 3.669, 24.612], [2.382, 5.393, 18.789], [1.001, 5.108, 23.087], [5.936, 1.48, 20.527], [4.317, 2.54, 20.45], [8.056, 0.228, 20.921], [0.932, 4.012, 19.324], [2.738, 1.338, 20.468], [9.604, 2.947, 19.34], [8.744, 7.337, 16.219], [2.747, 1.272, 22.602], [2.75, 9.245, 22.8], [9.994, 1.323, 20.601], [1.099, 2.663, 20.846], [4.49, 0.023, 20.943], [0.999, 10.359, 23.087], [6.252, 1.269, 22.601], [6.148, 6.586, 20.463], [2.747, 6.523, 22.603], [4.758, 1.869, 17.448], [4.501, 5.107, 23.083], [8.217, 1.853, 16.743], [4.502, 6.474, 24.557], [5.222, 9.384, 16.752], [9.75, 9.243, 22.795], [4.502, 3.666, 24.61], [7.849, 5.274, 20.955], [6.252, 9.241, 22.795], [8.072, 9.466, 19.247], [0.999, 0.116, 20.94], [6.136, 5.27, 18.894], [1.0, 1.226, 24.562], [8.184, 7.878, 20.557], [8.02, 4.303, 19.238], [2.75, 2.521, 24.187], [9.731, 8.478, 18.573], [7.999, 8.917, 24.612], [0.998, 8.919, 24.613], [1.221, 7.849, 20.538], [0.992, 5.32, 20.949], [2.821, 6.682, 20.433], [2.749, 7.771, 24.188], [4.501, 8.916, 24.611], [1.001, 3.669, 24.614], [2.9, -0.063, 16.155], [8.001, 1.226, 24.561], [3.196, 7.744, 18.399], [4.5, 1.224, 24.556], [2.751, 3.993, 22.798], [9.75, 1.272, 22.605], [6.251, 7.769, 24.184], [9.75, 7.77, 24.185], [3.059, 1.385, 17.373], [3.922, 3.126, 14.058], [6.912, 3.158, 13.1], [6.999, 2.66, 19.373], [6.393, 8.464, 14.491], [4.638, 9.217, 18.888], [9.314, 4.908, 14.718], [9.249, 8.03, 13.437], [7.924, 4.655, 17.21], [6.102, 3.017, 15.67], [7.493, 7.998, 13.066], [2.012, 2.308, 18.609], [10.604, 3.688, 17.201], [1.487, 0.644, 14.946], [2.604, 5.224, 14.527], [7.359, 6.233, 12.634], [9.454, 0.545, 18.788], [9.999, 8.936, 16.662], [1.005, 1.731, 13.644], [3.771, 4.593, 16.604], [8.284, 4.564, 13.124], [3.179, 7.521, 15.754], [5.647, 2.311, 14.028], [2.299, 2.526, 15.846], [9.993, 6.958, 20.456], [2.668, 1.987, 12.54], [4.568, 7.932, 20.451], [2.536, 6.537, 17.273], [6.681, 1.064, 10.631], [0.235, 0.502, 16.548], [6.807, 8.003, 16.498], [5.905, 6.293, 16.154], [9.791, 1.887, 17.482], [9.802, 5.553, 18.949], [5.692, 0.583, 14.842], [7.922, 9.712, 16.926]]}, "run_times": ["melt and quench of 2 cells with the learned potential PET-MAD, 64 runs (180 atoms): 2,502 to 6,397 s each on 4 vCPUs (AMD EPYC, Intel Xeon).", "r²SCAN relaxation, 127 runs (180 atoms): 124 to 801 s each on 16 vCPUs (AMD EPYC, Intel Xeon).", "HSE06 single point, 4 runs (180 atoms): 538 to 1,555 s each on 16 vCPUs (AMD EPYC, Intel Xeon)."]}